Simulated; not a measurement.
{"formula": "La2Sc3Si4", "space_group": "P2_1/c", "property": "Bader charges", "method": {"name": "r²SCAN, with Bader's analysis of the density", "program": "our DFT code", "known_error": "In our tests on over 100 crystals, our DFT code's and VASP's mean charges of an element differed by 0.01 e in the median, and by about 0.3 e at most, in perchlorates, where our DFT code's match a calculation with all the electrons."}, "notes": ["Sites are numbered by element in the order of the structure's list, and are given only where an element's atoms differ by 0.05 e or more.", "A Bader charge is not an oxidation state: in a salt it's usually smaller, and in an alloy it also counts how the atoms share the space.", "Our own script averages the atoms' charges, and gives any maximum of the density on a bond between two like atoms of a non-metal or metalloid to those atoms.", "Electrons between the atoms, as in an electride, count as an atom's unless the density has a maximum there."], "structure": {"cell": {"a": 7.557, "b": 7.609, "c": 7.309, "beta": 108.06}, "sites": [["La", "4e", 0.3064, 0.1705, 0.4267], ["Sc", "2a", 0, 0, 0], ["Sc", "4e", 0.2463, 0.675, 0.2472], ["Si", "4e", 0.001, 0.1224, 0.629], ["Si", "4e", 0.4203, 0.5375, 0.6226]], "relaxed_in": "r²SCAN", "starting_structure": "a calculated one from the Alexandria database"}, "values": {"mean_charges_e": {"La": 1.32, "Sc": 1.48, "Si": -1.77}, "charges_of_unlike_sites_e": {"Si1": -1.83, "Si2": -1.71}, "mean_basin_volumes_Å3": {"La": 23.1, "Sc": 12.5, "Si": 29.0}}, "ground_state": {"method": "r²SCAN", "program": "our DFT code", "energy_above_hull_meV_per_atom": 0, "magnetic_order": "none"}, "run_times": {"this_property": ["Our DFT code, r²SCAN single point with Bader charges (18 atoms, 240 k-points, spin-polarised): 2.6 min on 16 vCPUs (AMD EPYC)."]}}